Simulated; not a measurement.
{"formula": "Li2IrSi3", "space_group": "P6_3/mmc", "property": "surface energy and work function", "of": {"face": "(0 0 0 1)", "termination": "half a plane of Si, with Li at 1.51 Å beneath it as cut"}, "method": {"name": "r²SCAN on a slab", "program": "dft", "known_error": "In our r²SCAN tests, work functions were 0.2 eV too low on average and up to 0.7 (37 faces of 16 crystals), and five elements' mean surface energies within 21% of measurement; compounds' are untested."}, "notes": ["The surface stress is rough: in our test on one face of a metal, it went from 0.8 to 1.9 N/m with the mesh and the thickness.", "The cut leaves half of one plane on each side, and a face that ends in a whole plane can have very different values.", "The cut breaks 41.9 Li–Si (2.80 to 2.91 Å), 14.0 Ir–Si (2.46 Å), 9.3 Si–Si (2.56 Å) and 4.7 Li–Li (3.02 Å) bonds per nm², for the two new faces together.", "The slab is bare and stoichiometric. A learned potential (PET-OMat) chose its cut and starting positions, from which r²SCAN relaxed it. A reconstruction may have been missed, and no other thickness was tried.", "The values leave out spin–orbit coupling."], "structure": {"cell": {"a": 4.983, "c": 7.87}, "sites": [["Li", "4f", "1/3", "2/3", 0.0582], ["Ir", "2a", 0, 0, 0], ["Si", "6h", 0.829, 0.658, 0.25]], "relaxed_in": "r²SCAN", "starting_structure": "a calculated one from the Open Quantum Materials Database", "slab": {"atoms": 48, "thickness_A": 15.7, "surface_cell": {"a": 4.98, "b": 8.63, "gamma": 90.0}}}, "values": {"surface_energy_J_per_m2": 1.7, "work_function_eV": 4.73, "tensile_surface_stress_averaged_over_directions_N_per_m": 0.2, "outer_atoms_move_out_from_slab_middle_A": {"Si": -0.19}}, "ground_state": {"method": "r²SCAN", "program": "dft", "energy_above_hull_meV_per_atom": 0, "magnetic_order": "none"}, "run_times": {"this_property": ["The learned potential PET-OMat, first guess at the structure, which DFT may not use (12 atoms): 12 s on 4 vCPUs (AMD EPYC).", "The learned potential PET-OMat, screening and relaxations of candidate slabs, 3 runs (at most 112 atoms): from 72 s (1 face) to 2.6 min (12 faces) on 16 vCPUs, summing to 5.2 min.", "r²SCAN relaxation in a fixed cell (36 atoms, 40 k-points, cell with vacuum, 6 steps): 2.7 min on 4 vCPUs (Intel Xeon Platinum 8375C).", "r²SCAN single point, 2 runs: 57 s (12 atoms, 1,232 k-points) and 81 s (36 atoms, 77 k-points, cell with vacuum) on 4 vCPUs (Intel Xeon).", "r²SCAN relaxation in a fixed cell, 3 runs (cell with vacuum): from 45 s (36 atoms, 32 k-points, 5 steps) to 54 s (36 atoms, 32 k-points, 6 steps) on 16 vCPUs (AMD EPYC), summing to 2.5 min.", "r²SCAN single point, 4 runs: from 21 s (24 atoms, 693 k-points) to 52 s (36 atoms, 66 k-points, cell with vacuum) on 16 vCPUs (AMD EPYC), summing to 2.9 min.", "r²SCAN single point (12 atoms, 1,188 k-points): 83 s on 4 vCPUs (AMD EPYC).", "Together these used 3.2 vCPU-hours.", "These runs were for 4 cuts of its faces together."]}}